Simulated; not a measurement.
{"film": "amorphous In–Ga–Zn oxide (In:Ga:Zn = 2:1:1)", "defect": "two H in an oxygen vacancy", "method": "Plane-wave PAW DFT in VASP 6.6.1, with the potentials In_d, Ga_d_GW, Zn, O and H, at 450 eV, in a periodic amorphous cell of about 72 metal atoms, made self-consistent at the one k-point (¼, ¼, ¼). Each run begins with a rough one in PBEsol, which in a charged cell gives a BRMIX warning, as it starts from neutral atoms. Every run is a single point at a structure that r²SCAN relaxed in our DFT code, in a cell that a learned potential had quenched. A defect's structure is a minimum from a search about one site. It needn't be the lowest there, nor its charge the stable one. The cell has one defect for about 100 O, and a uniform background cancels any charge. Its O are matched to the perfect film's by the least movement, which also names any vacant site, and a distance from the defect is from the nearest of that site and its H. r²SCAN and LAK are meta-GGAs, and HSE06 is a screened hybrid. A shift is a core electron's binding energy, as XPS sees it, less its element's mean in the perfect cell. An initial-state shift has no hole, and is that of the depth of r²SCAN's 1s level, for the metals too. A shift with the hole comes from the cost in total energy of taking an electron from one atom's O 1s, In 3d, Ga 2p or Zn 2p shell and out of the cell, while the valence electrons relax, without spin, and the atoms and the other core electrons are held. That cost less the 1s level's depth is set against its mean over eight O, or two atoms of that metal, drawn at random from the perfect cell, and the difference is added to the initial-state shift. A defect's cell is aligned with the perfect one on the levels of the half of the atoms that lie furthest from the defect. The atoms described are any hydroxyl's O, the nearest metal to any H on metal and, where electrons are trapped, the nearby metal or pair of metals whose spheres gain most s electrons in r²SCAN. Beside an H, those must also match the metals that hold the electrons in our DFT code. If that leaves no O or no metal, the most changed one is added, which is that within 4 Å whose 1s level the defect moves most, up or down. In, Ga and Zn count as bonded to O within 2.65, 2.35 and 2.5 Å, and to H within 2.45, 2.2 and 2.25, and H to O within 1.3.", "film's_making": "The film is modelled by 8 cubic, periodic and stoichiometric cells of 171 atoms, with no surface and no hydrogen of their own. A learned potential cooled each from a melt, at 10 K/ps from 1,900 to 700 K, at no pressure. r²SCAN relaxed the cells to zero pressure, though a cube keeps a shear stress of about 1 GPa, and aged them: it put a vacancy (neutral, and +2) or a proton at each O, or a hydride beside each metal atom, relaxed, undid that and relaxed again, and kept any form that was over 0.04 eV lower with no O–O or metal–metal bond. A wider search can still find lower ones. A sputtered or ALD film isn't made so, and its structure may differ.", "known_errors": "An initial-state shift can have the wrong sign beside a defect: in our first 450 or so defects, r²SCAN's hole added 0.4 to 1.0 eV at a hydroxyl, and took 0.3 to 1.0 eV from a metal with trapped electrons, 0.2 ± 0.1 from a hydride's metal and 0.1 ± 0.2 from an O beside a vacancy. Beside a charged defect that was alone, with no free carriers, the shifts would be roughly 0.2 eV higher for each positive charge and lower for each negative one, which can be 100% of them, and that isn't added. The few drawn atoms leave the zero of the shifts with a hole unsure by about 0.04 eV, or 8% of a shift of 0.5 eV. In five defects' cells, a cutoff of 600 eV or four k-points moved r²SCAN's shifts by at most 0.01 eV, or 2% of their mean size. Between gases, such shifts were within about 5% of those of PySCF with all electrons, though each metal had only two or three gases. No larger cell was tried, and no second code has repeated a film.", "lab_check": "Against hydroxyls' measured O 1s shifts in eight crystalline hydroxides and oxyhydroxides, r²SCAN's were 14% (0.16 eV) off on average, mostly too small, which passes our bar of 25%. LAK's and HSE06's were 12% off. In amorphous InGaZnO₄, ZnGa₂O₄ and ZnAl₂O₄, seven separations of O 1s from a metal's line, less the same in that metal's own oxide, were 92% (0.23 eV) off in r²SCAN, which misses that bar, though the sources themselves scatter by 0.1 to 0.3 eV. The shifts of metal–metal bonds in GaSe and InSe had the right sign and were 33% too small, but are too few for a test. No shift at a vacancy or a hydride was checked.", "series": "XPS shifts: pairs of H in oxygen vacancies in amorphous In–Ga–Zn oxide (In:Ga:Zn = 2:1:1)", "cell": {"name": "cell 4, site 132", "atoms_with_no_defect": "In36 Ga18 Zn18 O99", "side_Å": 13.0, "film's_density_g/cm³": 6.1}, "charge": "+2", "hydrogen_is": "one H on metal and a hydroxyl", "metals_about_the_vacant_site_in_the_perfect_film": "InGaZn2", "atoms_within_4_Å_of_the_defect_or_described_below,_by_their_numbers_in_this_cell,_xyz_in_Å": "the vacant site: -0.34 -0.39 -0.47; H 170: 0.00 0.00 0.00; H 171: 1.41 -2.79 -1.49; O 116: 1.23 -2.15 -2.24; O 119: 2.40 -3.64 -0.43; Zn 57: -0.85 0.89 1.19; In 10: 1.28 -0.25 -1.24; Zn 67: -1.69 0.53 -1.64; O 93: -1.78 -1.43 -1.88; Ga 52: 1.93 -3.02 -3.75; O 163: 0.12 -2.39 0.67; Ga 38: -1.36 -2.56 -0.42; Ga 37: 3.84 -2.71 -1.21; O 165: -0.03 0.65 -2.73; O 120: -2.44 0.97 0.07; O 157: 3.02 -1.10 -0.29; O 168: -1.00 -3.92 -1.88; O 112: 3.57 -3.51 -2.98; O 78: 0.46 2.10 1.89; O 134: 2.15 1.65 -1.24; In 2: 2.18 -2.33 1.36; Ga 51: 2.14 -5.47 -0.33; O 135: -2.85 -1.92 0.54; O 143: -1.50 -0.11 2.82; Zn 70: 0.13 -5.46 -2.85; Ga 44: -1.34 -2.64 -3.24; O 91: 0.66 -4.28 -4.30; O 132: 1.83 -0.68 2.64; O 149: 1.89 -6.08 -2.10; Zn 59: 0.76 2.35 -2.51; Zn 66: 1.95 1.22 2.84; O 136: 0.72 -5.60 0.80; In 25: 1.99 3.09 0.46; O 108: -0.46 -1.65 -4.53; O 137: -2.78 0.89 -3.18; Ga 43: -2.65 -1.67 2.37; In 30: -4.18 -0.29 0.09; In 26: 0.17 -1.28 3.67; O 169: 3.25 1.65 1.38; Zn 58: 3.38 -5.60 -3.35; O 125: -1.72 3.41 1.08", "atoms": [{"line": "O 1s of atom 116", "is": "a hydroxyl's O", "neighbours_(and_how_many_O_each_metal_has)": "Ga at 1.87 Å (4 O), In at 2.15 Å (4 O); H at 1.007 Å", "from_the_defect_Å": 1.01, "in_the_perfect_film": "Ga at 1.80 Å (4 O), Ga at 1.99 Å (6 O), In at 2.02 Å (5 O)", "moved_from_there_Å": 1.19, "initial-state_shift_in_r²SCAN_eV": 1.31, "of_which_the_change_from_the_perfect_film_eV": 1.22, "shift_with_the_hole_eV": {"r²SCAN": 2.04, "LAK": 2.19, "HSE06": 2.09}}, {"line": "Zn 2p of atom 57", "is": "the nearest metal to an H on metal", "neighbours": "O at 1.91, 1.95 and 2.02 Å; H at 1.72 Å; nearest metal Zn at 2.98 Å", "from_the_defect_Å": 1.72, "in_the_perfect_film": "O at 1.95, 2.00, 2.03 and 2.03 Å; nearest metal Zn at 2.90 Å", "moved_from_there_Å": 0.24, "initial-state_shift_in_r²SCAN_eV": 0.62, "of_which_the_change_from_the_perfect_film_eV": 0.56, "shift_with_the_hole_eV": {"r²SCAN": 0.3, "LAK": 0.31, "HSE06": 0.31}}], "other_atoms_within_4_Å": {"columns": "the atom (and its neighbours), its distance from the defect in Å, its initial-state shift in r²SCAN, and the change in that from the perfect film, in eV", "rows": ["O 119 (InGa2) 1.68 -0.03 0.42", "In 10 (4 O and 1 H, was 5 O) 1.80 0.73 0.71", "Zn 67 (4 O, was 5 O) 2.01 0.14 0.43", "O 93 (Ga2Zn, was InGaZn) 2.27 -0.07 0.05", "Ga 52 (4 O) 2.33 0.61 0.37", "O 163 (In2Ga) 2.35 -0.35 0.14", "Ga 38 (5 O, was 4 O) 2.41 0.04 0.12", "Ga 37 (5 O, was 6 O) 2.45 0.51 0.45", "O 165 (In2Zn2) 2.51 0.45 0.36", "O 120 (In2Zn2) 2.56 0.26 0.39", "O 157 (In3Ga) 2.62 0.91 0.68", "O 168 (Ga3Zn, was Ga2Zn) 2.69 0.32 -0.26", "O 112 (Ga2Zn2) 2.72 0.97 0.56", "O 78 (In2Zn2) 2.86 -0.15 0.04", "O 134 (In3Zn) 2.98 0.05 -0.03", "In 2 (6 O) 2.99 -0.27 0.47", "Ga 51 (4 O) 3.01 -0.14 -0.01", "O 135 (In2Ga2, was InGa2) 3.10 -0.05 0.04", "O 143 (In2GaZn) 3.20 0.58 0.21", "Zn 70 (5 O, was 4 O) 3.25 0.10 -0.22", "Ga 44 (4 O) 3.26 0.24 0.34", "O 91 (In2GaZn) 3.27 0.49 -0.06", "O 132 (In2Zn) 3.28 -0.24 0.23", "O 149 (GaZn3) 3.37 0.51 -0.02", "Zn 59 (4 O) 3.52 -0.09 -0.10", "Zn 66 (4 O) 3.66 -0.25 0.21", "O 136 (InGaZn) 3.68 -0.24 0.06", "In 25 (6 O) 3.70 0.16 -0.05", "O 108 (In2Ga) 3.75 0.19 0.06", "O 137 (In3Zn) 3.87 0.16 0.41", "Ga 43 (5 O) 3.88 0.06 0.15", "In 30 (5 O) 3.88 0.57 0.34", "In 26 (5 O) 3.89 0.30 0.20", "O 169 (In2GaZn) 3.89 0.25 0.12", "Zn 58 (4 O) 3.90 0.42 0.27", "O 125 (In3) 3.97 -0.33 0.00"]}, "initial-state_shifts_in_r²SCAN_of_the_cell's_97_O_other_than_a_hydroxyl's": {"mean_change_from_the_perfect_film_of_the_20_within_4_Å_eV": 0.17, "greatest_eV": {"here": 0.97, "at_the_same_sites_in_the_perfect_film": 0.82}, "number_over_+0.8_eV": {"here": 3, "at_the_same_sites_in_the_perfect_film": 1}}, "rough_addition_to_the_shifts_beside_the_defect_if_it_were_alone,_with_no_background_or_free_carriers,_as_a_point_charge_in_the_film's_calculated_static_permittivity_eV": 0.38, "mean_seconds_for_one_hole_on_16_vCPUs,_with_the_last_two_starting_from_r²SCAN's_orbitals": {"the start in PBEsol": 279, "r²SCAN": 484, "LAK": 636, "HSE06": 2668}, "run_times": ["r²SCAN ground state, with core levels and field gradients, in VASP, 2 runs (171 to 172 atoms): 772 to 915 s each on 16 vCPUs (AMD EPYC).", "single points with a core hole in r²SCAN, then LAK, then HSE06, in VASP, 2 runs (172 atoms): 3,636 to 4,501 s each on 16 vCPUs (AMD EPYC, Intel Xeon).", "LAK ground state, with core levels and field gradients, in VASP (172 atoms): 1,029 s on 16 vCPUs (AMD EPYC).", "HSE06 ground state, with core levels and field gradients, in VASP (172 atoms): 3,399 s on 16 vCPUs (AMD EPYC)."]}